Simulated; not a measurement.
{"formula": "UTeBr", "space_group": "Pmmn", "property": "magnetic ground state among collinear orders", "method": {"name": "r²SCAN+rVV10", "program": "dft", "known_error": "On compounds of Ce, Yb and the actinides in our tests, it told rightly whether a magnet has a net moment or is an antiferromagnet in 29 of 41, and gave moments to 30 of 43 that have no magnetic order. Its competing phases and elements may have used any of our builds. Put on one zero, their energies agreed within 0.13 meV per atom in nine of ten, but about one magnetic run in fifty ended in another state."}, "notes": ["The moments are spins alone, and a site's is that within a sphere whose radius is about 0.4 of its atom's shortest bond.", "The values with spin–orbit coupling rest on a further run, with no atom moved and the spins started along c. All the others leave it out. A small change in an actinide's spin doesn't show that the coupling matters little.", "A partly filled 5f shell has several states in r²SCAN, and a calculation can end in one that is up to 0.1 eV per atom above the lowest, with another gap and another ranking of the magnetic orders.", "The moments on uranium are the spins alone, without the orbital moment, which opposes the spin and is usually as large or larger. The real moments on uranium, and their order, may be quite different, or they may vanish.", "The fillings of the 5f orbitals in these states weren't compared, so some of the difference between them may not be a coupling of the spins.", "r²SCAN puts the filled 5f levels of uranium too high and the empty ones too low, so the real gap may be much wider than r²SCAN's.", "With spin–orbit coupling a gap in r²SCAN+rVV10 is usually too narrow, so it needn't be nearer the real one than the gap without."], "caution": "Some of these results are doubtful; see the notes after them.", "values": {"magnetic_order": "antiferromagnetic", "kind_of_order_is_decided_in_this_method": true, "net_moment_μB_per_formula_unit": 0.0, "site_moments_μB": {"U": [2.74, -2.74]}, "with_spin_orbit": {"sizes_of_spin_moments_μB": {"U": 2.61}}, "without_it_on_the_same_k_points": {"sizes_of_spin_moments_μB": {"U": 2.74}}, "list_of_orders": [{"order": "the ground state's order (spins opposed in none of the U–U pairs at 4.36 Å, half at 4.51 Å, all at 6.23 Å and half at 6.90 Å)", "energy_meV_per_magnetic_atom": -41}, {"order": "spins opposed in none of the U–U pairs at 4.36 Å, all at 4.51 Å, none at 6.23 Å and all at 6.90 Å", "energy_meV_per_magnetic_atom": -41}, {"order": "spins opposed in none of the U–U pairs at 4.36 Å, all at 4.51 Å, none at 6.23 Å and none at 6.90 Å", "energy_meV_per_magnetic_atom": -41}, {"order": "spins opposed in all of the U–U pairs at 4.36 Å, half at 4.51 Å, half at 6.23 Å and half at 6.90 Å", "energy_meV_per_magnetic_atom": -40}, {"order": "parallel spins", "energy_meV_per_magnetic_atom": 0}]}, "structure": {"origin_choice": 2, "cell": {"a": 4.422, "b": 6.243, "c": 8.19}, "sites": [["U", "2a", 0.25, 0.25, 0.1599], ["Te", "2b", 0.25, 0.75, 0.1202], ["Br", "2b", 0.25, 0.75, 0.6061]], "relaxed_in": "r²SCAN+rVV10", "starting_structure": "a guess, made by putting other elements into a known structure and scaling its cell"}, "ground_state": {"method": "r²SCAN+rVV10", "program": "dft", "energy_above_hull_meV_per_atom": 99}, "notes_on_the_results": {"notes": ["By their coarse meshes of k-points, the list's energies can be several meV off.", "Spins are parallel out to 4.42 Å, and opposed in half of the U–U pairs at 4.64 Å and in all at 6.24 Å. The pairs that Te bridges at over 140° are U–Te–U at 6.24 Å (168°), all opposed.", "This is the lowest state found from 16 collinear starts. The list's distances and energies, per U, are from rougher runs with fewer k-points, on the structure relaxed from parallel spins. With the two compared states relaxed and with the full k-points, this state lies 59 meV per U below parallel spins. The list leaves out further states, from −40 up. In the list, the state at 0 is a metal.", "In its magnetic order, a distortion shifts atoms by up to 0.01 Å, which is averaged out in the structure that is given."]}}